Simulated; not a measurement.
{"fragment": "Al(N(CH3)2)2", "formula": "AlC4H12N2", "face": "θ-CuAl₂(001)", "about": "Part of a network of reactions for the thermal atomic layer deposition of CuAl2 on itself. The slab was cut from the crystal at rev-vdW-DF2's lattice (a = 6.044, c = 4.870 Å), and is 7.1 Å thick, with its lowest 55% of atoms held and Al outermost. In rev-vdW-DF2 it had the lowest surface energy of 29 endings of 9 low-index faces that aren't polar, each in its smallest cell, at chemical potentials midway between those of the film's equilibria with its two neighbouring solids. In rev-vdW-DF2's tests of this slab with Cl, CO and an adatom, a finer k-mesh than the energies' moved an energy of adsorption by up to 0.07 eV (5.8%), a wider cell (where the site was the same) by 0.02 eV (1.8%), and more held layers by 0.10 eV (8.0%), where the percentages are of those energies' mean size. The film is taken to be this form of the crystal, though it may grow in another, or be amorphous.", "method": "Plane-wave PAW DFT. rev-vdW-DF2 made the structures and vibrations, from starts that learned potentials proposed, and r²SCAN+rVV10, optB88-vdW and RPBE are single points on those structures. optB88-vdW is close kin to rev-vdW-DF2, so their agreement shows little, and RPBE has no dispersion, so it binds large fragments too weakly. A star marks what is adsorbed. Each fragment is alone in its cell on a clean face, where a film that grows is crowded and rough. Energies are electronic, with no zero-point energy unless they say so. The slab is Al64Cu24, with its lowest 48 atoms held, in a cell of 1.46 nm² by 25 Å, with a dipole correction. Its k-mesh is 3×3 for structures and 3×3 for energies, which are extrapolated from a Gaussian smearing of 0.2 eV. Each energy had a search for lower electronic states. rev-vdW-DF2's also tested for a magnet, and the other methods have spin only where it found one. Free molecules and solids were relaxed in rev-vdW-DF2 too, in cells and meshes of their own, and each method has one cutoff for them and the slab. Atoms count as bonded within 1.22 times the sum of their covalent radii plus 0.1 Å, and hollows of different stacking aren't told apart. Wavenumbers are with the slab held still, so by the reduced mass the stretch of a bond to one of its atoms is too low, by up to about half where that atom is much the lighter.", "search": "The learned potential PET-MAD relaxed 112 starts, which were made by docking it at random sites. It then tried 96 changes to the lowest. Another learned potential relaxed 144 more starts. DFT relaxed 4 of the proposed structures.", "known_errors": ["Against 9 binding energies of H, O and small molecules on Ru, Rh and Ir, derived from measurements, the mean absolute error was 0.33 eV (29% of the mean size) in rev-vdW-DF2, 0.49 (43%) in r²SCAN+rVV10, 0.33 (29%) in optB88-vdW and 0.29 (25%) in RPBE. In rev-vdW-DF2, all of them were too strong. RPBE's error is mostly that of NH₃ and two alkanes, which it binds too weakly or not at all. In rev-vdW-DF2, 7 differences between them of over 0.2 eV (0.61 on average) were 25% off, and 100% had the right sign. So rev-vdW-DF2 missed our pass mark (0.2 eV and 25%, with differences under 50% off and 85% right in sign). Trends between faces are barely tested. No measured case had a halogen, a precursor or a large ligand, or was on Mo or a compound.", "In all 26 whole reactions that were checked against tabulated enthalpies (of metal halides, carbonyls and RuO₄), all four methods put the way from the gaseous precursor to the film too far uphill, by a mean 1.6 to 1.9 eV a molecule (47% to 57% of the mean size). Their spread doesn't show this error, and how it's shared among the steps is unknown.", "A random 75 early fragments were searched again, about three times as hard and from another seed. In rev-vdW-DF2 that found a state over 0.1 eV lower (3% of a mean formation energy) in 6 of them, by at most 0.8 eV. The larger ones among them had had about 50 to 65 starts on PET-MAD, where later ones have 112."], "formation_energy_eV": {"reaction": "Al(solid) + 4 CH4(g) + 2 NH3(g) → Al(N(CH3)2)2* + 5 H2(g)", "rev-vdW-DF2": 1.49, "r²SCAN+rVV10": 1.98, "optB88-vdW": 1.13, "RPBE": 3.54, "range": "2.41 eV, 118% of their mean size (0.85 eV without RPBE)", "signs": "agree"}, "in_rev-vdW-DF2": {"bonded": "Al to 4 Al; N to 1 Al (×2)", "bonds_to_the_slab_Å": {"Al1–Al(s)": [2.52, 2.52, 2.99, 2.99], "N6–Al(s)": [2.1], "N15–Al(s)": [2.1]}, "own_bonds_Å": {"Al1–N6": 1.99, "C2–N6": 1.48, "N6–C7": 1.48, "Al1–N15": 1.99, "C11–N15": 1.48, "N15–C16": 1.48}, "bader_charge_e": "not given, as its basins were doubtful", "work_function_eV": {"clean": 4.06, "with_it": 3.32}, "largest_move_of_a_slab_atom_Å": 0.73, "wavenumbers_cm-1": "83 87 110 132 151 163 178 188 228 240 243 246 251 265 334 334 334 379 395 470 508 876 877 1010 1011 1073 1074 1092 1092 1132 1133 1198 1199 1377 1378 1402 1404 1418 1418 1434 1435 1436 1437 1451 1452 2888 2889 2891 2892 2940 2942 2944 2945 2988 2989 2989 2990", "poses_and_their_eV_above_it_on_the_structures_mesh": [["Al to 4 Al; N to 1 Al (×2)", 0.0], ["Al to 3 Al and 1 Cu; N to 1 Al (×2)", 0.13], ["Al to 3 Al; N to 1 Al", 0.23]], "structure_Å": "Al1 0.00 0.00 1.80; C2 0.84 2.54 3.08; H3 -0.06 2.92 2.58; H4 1.60 3.34 3.10; H5 0.57 2.29 4.12; N6 1.35 1.35 2.36; C7 2.54 0.84 3.08; H8 2.93 -0.06 2.58; H9 2.28 0.57 4.12; H10 3.34 1.60 3.11; C11 -0.83 -2.54 3.08; H12 -0.57 -2.29 4.13; H13 -1.59 -3.34 3.11; H14 0.07 -2.92 2.58; N15 -1.35 -1.35 2.37; C16 -2.54 -0.84 3.08; H17 -3.34 -1.60 3.11; H18 -2.29 -0.58 4.13; H19 -2.93 0.06 2.58; Al(s) 1.41 -1.41 0.26; Al(s) 1.87 1.87 0.40; Al(s) -1.87 -1.87 0.40; Al(s) -1.41 1.41 0.26"}, "run_times": ["a search for a fragment's poses with the learned potential PET-MAD (107 atoms): 696 s on 16 vCPUs (AMD EPYC).", "relaxations with a learned potential, and not DFT (107 atoms): 28 s on one shared H100.", "rev-vdW-DF2 relaxation of a slab, 5 runs (88 to 107 atoms): 45 to 603 s each on 16 vCPUs (AMD EPYC).", "rev-vdW-DF2 single point on a slab, with a search for lower electronic states, 3 runs (88 to 107 atoms): 29 to 243 s each on 16 vCPUs (AMD EPYC).", "r²SCAN+rVV10 single point on a slab, with a search for lower electronic states, 2 runs (88 to 107 atoms): 112 to 275 s each on 16 vCPUs (AMD EPYC).", "optB88-vdW single point on a slab, with a search for lower electronic states, 2 runs (88 to 107 atoms): 32 to 90 s each on 16 vCPUs (AMD EPYC).", "RPBE single point on a slab, with a search for lower electronic states, 2 runs (88 to 107 atoms): 34 to 36 s each on 16 vCPUs (AMD EPYC).", "rev-vdW-DF2 force constants of an adsorbate by finite differences in the DFT code, 4 runs (107 atoms): 547 to 2,122 s each on 16 vCPUs (AMD EPYC, Intel Xeon)."]}